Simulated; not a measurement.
{"formula": "BaAu6Ga2Ge2", "space_group": "P-1", "property": "relaxed structure and formation energy", "method": {"name": "r²SCAN", "program": "dft", "known_error": "On alloys and other crystals with few anions or none in our tests, it missed measured formation enthalpies by 0.05 eV per atom and volumes by 1.5% on average. Its competing phases and elements may have used any of our builds. Put on one zero, their energies agreed within 0.13 meV per atom in nine of ten, but about one magnetic run in fifty ended in another state."}, "notes": ["DFT took every step of the relaxation. No distortion of lower symmetry was looked for, except any that an order of spins or orbitals brings, so the crystal may be unstable against one.", "The values with spin–orbit coupling rest on a further run, with no atom moved. All the others leave it out.", "The hull is built from a list of measured and predicted phases of these elements, in the same method. Most of those were relaxed by a learned potential and then loosely by DFT, which in a few left the potential's cell as it was.", "In our tests the cohesive energies of 22 transition metals missed by 0.4 eV per atom on average, and a compound carries its elements' errors in proportion.", "The states at the Fermi level are averaged over about 0.1 eV.", "A label such as Au1 counts that element's sites, in the structure's order.", "The crystal's structure is within 0.1 Å of space group C2/m.", "The formation energy is relative to bcc Ba, fcc Au, α-Ga and diamond Ge.", "Our list of phases has no other structure of this formula, so none was compared."], "caution": "Some of these results are doubtful; see the notes after them.", "values": {"formation_energy_eV_per_atom": -0.248, "energy_above_hull_meV_per_atom": 124, "cohesive_energy_eV_per_atom": 3.52, "band_gap_eV": 0.0, "states_at_fermi_level_per_eV_per_atom": 0.33, "unenhanced_sommerfeld_coefficient_mJ_per_K2_per_mol_of_atoms": 0.78, "density_g_per_cm3": 10.25, "volume_Å3_per_atom": 23.63, "magnetic_order": "none", "formation_energy_with_spin_orbit_eV_per_atom": -0.255, "band_gap_with_spin_orbit_eV": 0.0, "states_at_fermi_level_with_spin_orbit_per_eV_per_atom": 0.33, "dimensions_of_bonding": 3, "is_polar": false, "nearest_neighbours_Å": {"Au–Ga": 2.54, "Au–Ge": 2.59, "Ba–Au": 3.49}, "neighbours": {"Ba": "12 Au at 3.49 to 4.00 Å and 4 Ga (2 at 3.68 and 2 at 3.70 Å)", "Au1": "2 Ga at 2.60 and 2.66 Å, 2 Ge at 2.60 and 2.74 Å, 3 Au (1 at 2.95, 1 at 3.00 and 1 at 3.01 Å) and 2 Ba at 3.49 and 3.66 Å [2 more Au at 3.65 to 3.75 Å]", "Au2": "2 Ga at 2.54 and 2.64 Å, 2 Ge at 2.61 and 2.72 Å, 3 Au (1 at 2.75 and 2 at 2.95 Å) and 2 Ba at 3.98 and 4.00 Å [2 more Au at 3.65 to 3.66 Å]", "Au3": "2 Ge at 2.59 and 2.78 Å, 2 Ga at 2.60 and 2.65 Å, 3 Au (1 at 2.95, 1 at 3.01 and 1 at 3.02 Å) and 2 Ba at 3.51 and 3.65 Å", "Ga": "6 Au at 2.54 to 2.66 Å, 1 Ge at 2.95 Å, 1 Ga at 2.98 Å and 2 Ba at 3.68 and 3.70 Å", "Ge": "6 Au at 2.59 to 2.78 Å and 1 Ga at 2.95 Å"}, "shortest_distances_of_other_pairs_Å": {"Ge–Ge": 3.55}, "lowest_mixture_of_other_formulas": [{"formula": "BaAu5Ga2", "space_group": "Pnma", "share_of_atoms": 0.727, "formation_energy_eV_per_atom": -0.511, "structure_is_by_analogy": true}, {"formula": "Ge", "share_of_atoms": 0.182}, {"formula": "Au", "share_of_atoms": 0.091}], "energy_above_that_mixture_meV_per_atom": 124}, "structure": {"cell": {"a": 6.492, "b": 6.496, "c": 6.945, "alpha": 87.79, "beta": 87.43, "gamma": 62.68}, "sites": [["Ba", "1a", 0, 0, 0], ["Au", "2i", 0.0355, 0.478, 0.7853], ["Au", "2i", 0.483, 0.482, 0.6974], ["Au", "2i", 0.4823, 0.0341, 0.7836], ["Ga", "2i", 0.3676, 0.3661, 0.0387], ["Ge", "2i", 0.2952, 0.2998, 0.4543]], "relaxed_in": "r²SCAN", "before_relaxation": {"source": "a calculated one from the Alexandria database", "space_group": "P-1", "cell": {"a": 6.62, "b": 6.63, "c": 7.023, "alpha": 88.61, "beta": 86.8, "gamma": 61.72}, "sites": [["Ba", "1a", 0, 0, 0], ["Au", "2i", 0.0393, 0.4689, 0.7894], ["Au", "2i", 0.4885, 0.4763, 0.6983], ["Au", "2i", 0.4926, 0.0299, 0.7775], ["Ga", "2i", 0.3712, 0.3617, 0.0383], ["Ge", "2i", 0.2862, 0.3153, 0.4559]]}}, "notes_on_the_results": {"notes": ["Started from a learned potential's guess instead, DFT relaxes the crystal into another form, which isn't clearly lower.", "No lower state came from starting with parallel spins."]}, "run_times": {"relaxation_and_ground_state": ["The learned potential PET-MAD, first guess at the structure, which DFT may not use (11 atoms): 19 s on 4 vCPUs (AMD EPYC).", "r²SCAN single point, 2 runs (11 atoms, 48 k-points, spin-polarised): 38 to 40 s each on 4 vCPUs (Intel Xeon).", "r²SCAN single point, 7 runs (11 atoms): from 7 s (144 k-points, light settings) to 35 s (384 k-points) on 16 vCPUs (Intel Xeon), summing to 2.3 min.", "r²SCAN relaxation, 7 runs (11 atoms): from 14 s (60 k-points, 7 steps) to 70 s (180 k-points, 9 steps) on 16 vCPUs (Intel Xeon), summing to 6.4 min.", "r²SCAN single point with band energies (11 atoms, 180 k-points, bands at 434 k-points): 37 s on 16 vCPUs (Intel Xeon).", "r²SCAN single point with density of states (11 atoms, 90 k-points, 720-point k-mesh for the density of states): 20 s on 16 vCPUs (Intel Xeon).", "r²SCAN+SOC single point with density of states (11 atoms, 90 k-points, 720-point k-mesh for the density of states): 2.6 min on 16 vCPUs (Intel Xeon).", "Together these used 3.4 vCPU-hours."]}}